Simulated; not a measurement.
{"property": "how strain changes a hop's barrier", "host": "zircon-type ZrSiO4", "formula": "ZrSiO4", "defect": "an interstitial Br", "symbol": "Br_i", "method": "Plane-wave PAW DFT, in a supercell of 180 sites with one k-point away from Γ, Gaussian smearing of 0.01 eV and no symmetry, at 0 K and without vibrations, dispersion or spin–orbit coupling. The starts are the lowest form and the highest saddle of the lowest path for long-range travel that a search with elastic bands had found in r²SCAN, without strain and with an older build. r²SCAN relaxed the atoms to 0.005 eV/Å without strain, and to 0.01 at each strain of the series. The saddle, to twice those forces, came from a minimum-mode search that tested its curvature and order once but not its ends, and was mostly followed by relaxations across that mode and our own Newton steps along it. HSE06 and PBEsol each moved the atoms again, without strain. Each method has its own lattice and elastic constants, and its cutoff's middle is 570 eV in r²SCAN, 510 eV in HSE06 and 510 eV in PBEsol. Each relaxed cell was searched for lower electronic states. A strained one starts from the unstrained structure and magnetic order, so another form may come lower under strain. Dipoles come from the stress less the perfect supercell's, averaged over the defect's own symmetry. Charged formation energies have Kumagai and Oba's correction, with r²SCAN's static permittivity and its slope in the strain. Their dipoles take the band edge's own slope, in place of the program's estimated offset. A barrier is a plain difference of energies.", "known_error": "This kind missed its check against measurements. The main methods missed five measured migration volumes, all small, by 93% of their mean size on average. Only one was in a host with a gap, germanium, where r²SCAN has the right sign but over twice the size. No saddle's anisotropy was checked. A migration volume can depend on the supercell's size, mostly in oxides and Ge. In r²SCAN a larger supercell changed 13 of 77 migration volumes by over 10% and 0.5 Å³, with a median of 19% among those. Ten of them were among the 32 in oxides, and two among the five in Ge.", "definitions": "Strain and stress are positive in tension. The conventional cell's a lies along x and its b in the plane of x and y, and tensors are listed as xx, yy, zz, yz, xz and xy. The elastic dipole is minus the formation energy's slope in the strain, with the atoms' chemical potentials fixed. The relaxation volume is that energy's slope in the pressure, where 1 Å³ is 6.24 meV/GPa. It's the crystal's change of volume at a fixed number of sites. An atom's listed neighbours are only its nearest, and may leave out bonds that are over about a tenth longer. A charged defect's values depend on where its electrons go, and have the Fermi level tied to the valence band's top unless they name the conduction band. Where a strain splits either edge, dipoles and slopes take its mean. The barrier is the saddle's energy over the lowest form's, which needn't lie beside it, and leaves out the defect's formation. The migration dipole is the saddle's less the mean over the lowest form's orientations, and a positive migration volume means that pressure raises the barrier. Under biaxial strain the crystal is a film on the named plane with a free face, and under uniaxial stress a bar along the named direction with free sides, both by linear elasticity. Slopes are for the printed orientation under each equivalent plane or direction. The series takes at each sign the one that lowers the energy most, as if the defect could turn, and does so for the form and the saddle separately, so it gives the easiest copy of this hop, which needn't be enough for long-range travel. The barrier's slopes hold only while a strain splits the lowest form's orientations by less than kT.", "notes": ["The search for this path had a higher r²SCAN barrier in a larger supercell, so the barrier here, and any rate from it, probably depends on the cell's size.", "Another form lay within 0.15 eV of the lowest, and could fall below it under strain.", "This charge needn't be the stable one at a given Fermi level.", "The series changes the barrier by more than the margin at which the search met another saddle on this path. No such rival was strained, so at the larger strains this needn't be the barrier to travel.", "Without strain, one such path runs only along one line, or any equivalent one, and the search found none as low that spreads further."], "host_crystal": {"space_group": "I4_1/amd", "a_b_c_Å": {"r²SCAN": [6.623, 6.623, 5.988], "HSE06": [6.616, 6.616, 5.966], "PBEsol": [6.616, 6.616, 5.976]}, "volume_per_atom_Å3": {"r²SCAN": 10.94, "HSE06": 10.88, "PBEsol": 10.9}, "bulk_modulus_GPa": {"r²SCAN": 223, "HSE06": 223, "PBEsol": 217}, "elastic_constants_in_r²SCAN_GPa": {"C11": 417, "C12": 66, "C13": 154, "C33": 480, "C44": 110, "C66": 49}, "band_gap_eV": {"r²SCAN": 5.24, "HSE06": 6.49, "PBEsol": 4.7}, "gap_under_pressure_meV_per_GPa": {"r²SCAN": 27.6, "HSE06": 27.5, "PBEsol": 25.8}}, "lowest_form": {"charge": 1, "net_spin_μB": 0, "structure_in_r²SCAN": {"point_group_within_0.1_Å": "2", "in_words": "One Br lies between the sites, with 2 O at 1.99 Å, 2 Si at 2.52 to 2.54 Å and 2 Zr at 2.82 to 2.84 Å. The host's other largest moves are O by 0.44 Å, O by 0.44 Å, O by 0.35 Å and O by 0.35 Å.", "nearest_atoms_Å": ["Br 0.00 0.00 0.00", "O -0.13 -1.99 0.04", "O -0.14 1.98 -0.03", "Si -1.56 1.78 0.88", "Si -1.55 -1.81 -0.86", "O 2.31 -0.50 -1.19", "O 2.32 0.46 1.20", "Zr 2.14 1.69 -0.73", "Zr 2.14 -1.71 0.73"]}, "Bader_charges_and_volumes_in_r²SCAN": "Br +0.23 e and 16.5 Å³; the perfect host's O -1.52 e and 13.3 Å³; the perfect host's Si +3.32 e and 2.8 Å³; the perfect host's Zr +2.77 e and 9.6 Å³", "elastic_dipole_eV": {"r²SCAN": [27.2, 17.5, 17.0, 7.9, 0.0, 0.0], "HSE06": [26.9, 17.6, 17.6, 8.0, 0.0, 0.0], "PBEsol": [24.5, 15.8, 16.1, 7.2, 0.0, 0.0]}, "relaxation_volume_Å3": {"r²SCAN": 15.2, "HSE06": 15.3, "PBEsol": 14.2}, "relaxation_volume_with_the_Fermi_level_at_the_conduction_band_Å3": {"r²SCAN": 19.7, "HSE06": 19.7, "PBEsol": 18.4}}, "saddle": {"charge": 1, "net_spin_μB": 0, "structure_in_r²SCAN": {"point_group_within_0.1_Å": "1", "in_words": "One Br lies between the sites, with 1 O at 1.82 Å, 1 Zr at 2.50 Å and 1 Si at 2.52 Å. One O has 1 Si at 1.72 Å, 1 Br at 1.82 Å and 1 Zr at 2.30 Å, and lies 0.76 Å from a site of O, which in the perfect crystal has 3 neighbours at a mean 2.01 Å. The host's other largest moves are Si by 0.54 Å, O by 0.46 Å, Zr by 0.39 Å and O by 0.35 Å.", "nearest_atoms_Å": ["O 0.45 0.77 0.19", "Br -0.45 -0.77 -0.19", "Si 1.69 0.36 -0.93", "Zr 1.30 0.24 2.26", "O -2.56 -1.15 -1.36", "Zr -2.50 0.29 0.77", "O 1.52 -0.93 -1.91"]}, "Bader_charges_and_volumes_in_r²SCAN": "Br +0.30 e and 16.6 Å³; O -1.18 e and 10.8 Å³", "elastic_dipole_eV": {"r²SCAN": [41.4, 16.2, 17.3, 0.1, 0.0, 4.0], "HSE06": [41.7, 15.9, 17.8, 0.2, 0.1, 4.0], "PBEsol": [37.5, 14.6, 16.2, 0.1, 0.1, 3.7]}, "relaxation_volume_Å3": {"r²SCAN": 18.9, "HSE06": 19.1, "PBEsol": 17.7}, "relaxation_volume_with_the_Fermi_level_at_the_conduction_band_Å3": {"r²SCAN": 23.4, "HSE06": 23.5, "PBEsol": 21.8}}, "hop": {"largest_moves_between_its_ends": "Br by (0.6, -0.8, 0.6) Å", "barrier_eV": {"r²SCAN": 0.31, "HSE06": 0.25, "PBEsol": 0.32}, "migration_dipole_eV": {"r²SCAN": [19.1, -6.2, 0.3, 0.1, 0.0, 4.0], "HSE06": [19.5, -6.4, 0.1, 0.2, 0.1, 4.0], "PBEsol": [17.3, -5.5, 0.1, 0.1, 0.1, 3.7]}, "migration_volume_Å3": {"r²SCAN": 3.7, "HSE06": 3.8, "PBEsol": 3.5}, "slopes_of_the_barrier": {"meV_per_%_of_biaxial_strain": {"(0 0 1)": {"r²SCAN": -127, "HSE06": -131, "PBEsol": -118}}, "meV_per_%_of_strain_under_uniaxial_stress": {"[1 0 0]": {"r²SCAN": -193, "HSE06": -197, "PBEsol": -176}, "[0 1 0]": {"r²SCAN": 71, "HSE06": 73, "PBEsol": 64}}}, "classical_rates_with_an_assumed_prefactor_of_1e13_per_s": {"at_400_°C": {"log10_of_hops_per_s": {"r²SCAN": 10.7, "HSE06": 11.1, "PBEsol": 10.6}, "factor_at_1_GPa_of_pressure": {"r²SCAN": 0.67, "HSE06": 0.66, "PBEsol": 0.69}, "range_of_the_methods_in_decades": 0.5}}}, "agreement_of_the_methods": "Each of the defect's volumes and slopes has 3 methods. Of the 8 that aren't close to zero, they agree on every sign, and their range is a median 8% of the largest size.", "series_in_r²SCAN": {"hydrostatic_pressure": {"volume_change_%": [-1.5, 0.0, 1.5], "pressure_GPa": [3.48, 0.0, -3.21], "lowest_form": {"mean_distance_from_Br_to_its_2_nearest_O_Å": [1.983, 1.988, 1.992]}, "saddle": {"mean_distance_from_Br_to_its_1_nearest_O_Å": [1.82, 1.821, 1.822]}, "barrier_eV": [0.387, 0.308, 0.232]}, "biaxial_strain_on_(0 0 1)": {"strain_%": [-2.0, -1.0, 0.0, 1.0, 2.0], "stress_GPa": [-8.51, -4.05, 0.0, 3.64, 6.89], "volume_change_per_unit_strain": 1.36, "lowest_form": {"mean_distance_from_Br_to_its_2_nearest_O_Å": [1.974, 1.981, 1.988, 1.997, 2.009]}, "saddle": {"mean_distance_from_Br_to_its_1_nearest_O_Å": [1.822, 1.82, 1.821, 1.823, 1.826]}, "barrier_eV": [0.596, 0.444, 0.308, 0.19, 0.09]}, "uniaxial_stress_along_[1 0 0]_unless_another_is_named": {"strain_%": [-1.0, 0.0, 1.0], "stress_GPa": [-3.81, 0.0, 3.53], "volume_change_per_unit_strain": 0.65, "lowest_form": {"direction": ["[0 1 0]", null, "[1 0 0]"], "mean_distance_from_Br_to_its_2_nearest_O_Å": [1.983, 1.988, 1.99]}, "saddle": {"direction": ["[0 1 0]", null, "[1 0 0]"], "mean_distance_from_Br_to_its_1_nearest_O_Å": [1.815, 1.821, 1.819]}, "barrier_eV": [0.29, 0.308, 0.169]}}, "run_times": ["r²SCAN relaxation and search for lower states of the perfect supercell, in the DFT code (180 atoms): 416 s on 8 vCPUs (AMD EPYC).", "r²SCAN relaxation and search for lower states, in the DFT code (181 atoms): 340 s on 8 vCPUs (AMD EPYC 9755).", "r²SCAN relaxations and searches for lower states under strain of the perfect supercell, in the DFT code, 4 runs (180 atoms): 612 to 976 s each on 8 vCPUs (AMD EPYC).", "r²SCAN relaxations and searches for lower states under strain, in the DFT code (181 atoms): 4,153 s on 8 vCPUs (AMD EPYC 9755).", "r²SCAN saddle search and search for lower states, in the DFT code (181 atoms): 1,661 s on 8 vCPUs (AMD EPYC 9755).", "r²SCAN saddle searches and searches for lower states under strain, in the DFT code (181 atoms): 3,099 s on 8 vCPUs (AMD EPYC 9755).", "HSE06 relaxation and search for lower states of the perfect supercell, in the DFT code (180 atoms): 40 s on one H100.", "HSE06 relaxation and search for lower states, in the DFT code (181 atoms): 47 s on one H100.", "HSE06 saddle search and search for lower states, in the DFT code (181 atoms): 46 s on one H100.", "PBEsol relaxation and search for lower states of the perfect supercell, in the DFT code (180 atoms): 130 s on 8 vCPUs (AMD EPYC).", "PBEsol relaxation and search for lower states, in the DFT code (181 atoms): 177 s on 8 vCPUs (AMD EPYC 9755).", "PBEsol saddle search and search for lower states, in the DFT code (181 atoms): 199 s on 8 vCPUs (AMD EPYC 9755)."]}